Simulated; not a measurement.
{"fragment": "Nb(CH2)", "formula": "NbCH2", "face": "NbSi₂(10-12)", "about": "Part of a network of reactions for the thermal atomic layer deposition of NbSi2 on itself. The slab was cut from the crystal at rev-vdW-DF2's lattice (a = 4.810, c = 6.607 Å), and is 7.6 Å thick, with its lowest 52% of atoms held and Si outermost. In rev-vdW-DF2 it had the lowest surface energy, by only 1 to 3%, of 24 endings of 6 low-index faces that aren't polar, each in its smallest cell, at chemical potentials midway between those of the film's equilibria with its two neighbouring solids. In rev-vdW-DF2's tests of this slab with Cl, CO and an adatom, a finer k-mesh than the energies' moved an energy of adsorption by up to 0.006 eV (0.5%), a wider cell (where the site was the same) by 0.01 eV (1.0%), and more held layers by 0.03 eV (2.5%), where the percentages are of those energies' mean size.", "method": "Plane-wave PAW DFT. rev-vdW-DF2 made the structures and vibrations, from starts that learned potentials proposed, and r²SCAN+rVV10, optB88-vdW and RPBE are single points on those structures. optB88-vdW is close kin to rev-vdW-DF2, so their agreement shows little, and RPBE has no dispersion, so it binds large fragments too weakly. A star marks what is adsorbed. Each fragment is alone in its cell on a clean face, where a film that grows is crowded and rough. Energies are electronic, with no zero-point energy unless they say so. The slab is Nb27Si60, with its lowest 45 atoms held, in a cell of 1.53 nm² by 22.5 Å, with a dipole correction. Its k-mesh is 2×2 shifted for structures and 3×3 shifted for energies, which are extrapolated from a Gaussian smearing of 0.2 eV. Each energy had a search for lower electronic states. rev-vdW-DF2's also tested for a magnet, and the other methods have spin only where it found one. Free molecules and solids were relaxed in rev-vdW-DF2 too, in cells and meshes of their own, and each method has one cutoff for them and the slab. Atoms count as bonded within 1.22 times the sum of their covalent radii plus 0.1 Å, and hollows of different stacking aren't told apart. Wavenumbers are with the slab held still, so by the reduced mass the stretch of a bond to one of its atoms is too low, by up to about half where that atom is much the lighter.", "search": "The learned potential PET-MAD relaxed 40 starts, which were made by docking it at random sites. It then tried 16 changes to the lowest. Another learned potential relaxed 96 more starts. DFT relaxed 4 of the proposed structures.", "known_errors": ["Against 9 binding energies of H, O and small molecules on Ru, Rh and Ir, derived from measurements, the mean absolute error was 0.33 eV (29% of the mean size) in rev-vdW-DF2, 0.49 (43%) in r²SCAN+rVV10, 0.33 (29%) in optB88-vdW and 0.29 (25%) in RPBE. In rev-vdW-DF2, all of them were too strong. RPBE's error is mostly that of NH₃ and two alkanes, which it binds too weakly or not at all. In rev-vdW-DF2, 7 differences between them of over 0.2 eV (0.61 on average) were 25% off, and 100% had the right sign. So rev-vdW-DF2 missed our pass mark (0.2 eV and 25%, with differences under 50% off and 85% right in sign). Trends between faces are barely tested. No measured case had a halogen, a precursor or a large ligand, or was on Mo or a compound.", "In all 26 whole reactions that were checked against tabulated enthalpies (of metal halides, carbonyls and RuO₄), all four methods put the way from the gaseous precursor to the film too far uphill, by a mean 1.6 to 1.9 eV a molecule (47% to 57% of the mean size). Their spread doesn't show this error, and how it's shared among the steps is unknown.", "A random 75 early fragments were searched again, about three times as hard and from another seed. In rev-vdW-DF2 that found a state over 0.1 eV lower (3% of a mean formation energy) in 6 of them, by at most 0.8 eV. The larger ones among them had had about 50 to 65 starts on PET-MAD, where later ones have 112."], "first_starts_that_became_something_else_on_PET-MAD": {"Nb* + CH2*": 1}, "formation_energy_eV": {"reaction": "Nb(solid) + CH4(g) → Nb(CH2)* + H2(g)", "rev-vdW-DF2": 0.76, "r²SCAN+rVV10": 0.53, "optB88-vdW": 0.79, "RPBE": 0.99, "range": "0.46 eV, 60% of their mean size (0.26 eV without RPBE)", "signs": "agree"}, "in_rev-vdW-DF2": {"bonded": "Nb to 2 Nb and 4 Si; C to 1 Nb and 1 Si", "bonds_to_the_slab_Å": {"Nb1–Si(s)": [2.46, 2.49, 2.67, 2.71], "Nb1–Nb(s)": [3.01, 3.1], "C2–Si(s)": [1.9], "C2–Nb(s)": [2.45]}, "own_bonds_Å": {"Nb1–C2": 2.33, "C2–H3": 1.1, "C2–H4": 1.12}, "bader_charge_e": -0.3, "bader_charges_e": {"Nb1": 0.83, "C2": -1.18, "H3": 0.05, "H4": 0.0}, "work_function_eV": {"clean": 4.98, "with_it": 4.45}, "d_band_centre_of_the_bonded_atoms_when_clean_eV": 0.64, "largest_move_of_a_slab_atom_Å": 0.55, "wavenumbers_cm-1": "114 167 213 236 365 419 517 706 814 1260 2801 2988", "poses_and_their_eV_above_it_on_the_structures_mesh": [["Nb to 2 Nb and 4 Si; C to 1 Nb and 1 Si", 0.0], ["Nb to 2 Nb and 5 Si; C to 1 Si", 0.14], ["Nb to 2 Nb and 5 Si; C to 1 Nb and 1 Si; H to 1 Nb", 0.19], ["Nb to 3 Nb and 5 Si; C to 1 Nb and 1 Si", 0.2]], "structure_Å": "Nb1 0.00 0.00 0.83; C2 -1.27 -1.91 1.23; H3 -2.04 -2.01 2.02; H4 -0.28 -2.13 1.69; Si(s) -0.10 0.02 -1.63; Nb(s) -2.46 -0.90 -0.65; Nb(s) 0.66 2.59 -0.75; Si(s) 1.72 -1.52 -0.61; Si(s) 2.40 0.82 0.01; Si(s) -1.74 1.62 0.09; Si(s) -1.25 -3.22 -0.15"}, "run_times": ["a search for a fragment's poses with the learned potential PET-MAD (91 atoms): 160 s on 16 vCPUs (AMD EPYC).", "relaxations with a learned potential, and not DFT (91 atoms): 15 s on one shared H100.", "rev-vdW-DF2 relaxation of a slab, 5 runs (87 to 91 atoms): 33 to 223 s each on 16 vCPUs (AMD EPYC, Intel Xeon).", "rev-vdW-DF2 single point on a slab, with a search for lower electronic states, 3 runs (87 to 91 atoms): 16 to 271 s each on 16 vCPUs (AMD EPYC).", "r²SCAN+rVV10 single point on a slab, with a search for lower electronic states, 2 runs (87 to 91 atoms): 126 to 226 s each on 16 vCPUs (AMD EPYC, Intel Xeon).", "optB88-vdW single point on a slab, with a search for lower electronic states, 2 runs (87 to 91 atoms): 36 to 43 s each on 16 vCPUs (AMD EPYC).", "RPBE single point on a slab, with a search for lower electronic states, 2 runs (87 to 91 atoms): 31 to 56 s each on 16 vCPUs (AMD EPYC).", "rev-vdW-DF2 force constants of an adsorbate by finite differences in the DFT code (91 atoms): 292 s on 16 vCPUs (AMD EPYC)."]}